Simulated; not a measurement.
{"formula": "BaRh4Bi12", "space_group": "Im-3", "property": "plasma frequency and Fermi velocity", "method": {"name": "r²SCAN+rVV10", "program": "The DFT code and BoltzTraP2 26.3.1", "known_error": "In our tests on 28 metals, its plasma frequencies missed the measured ones by 13% in the median and were mostly too high, most of all in the magnets Fe and FeSn, at 1.7 and 2.6 times the measured."}, "notes": ["BoltzTraP2 interpolated the bands from 213 irreducible k-points. The sums over the Fermi surface are at 300 K, without spin–orbit coupling. The plasma frequency is Drude's, unscreened. All electrons are taken to have one mean free path λ, which isn't calculated. Correlations that make electrons heavier are left out."], "structure": {"cell": {"a": 9.754}, "sites": [["Ba", "2a", 0, 0, 0], ["Rh", "8c", 0.25, 0.25, 0.25], ["Bi", "24g", 0, 0.1604, 0.339]], "relaxed_in": "r²SCAN+rVV10", "starting_structure": "a calculated one from the Alexandria database"}, "values": {"plasma_frequency_eV": 2.17, "rms_fermi_velocity_1e5_m_per_s": 2.92, "resistivity_times_mean_free_path_1e-16_ohm_m2": 34.3}, "ground_state": {"method": "r²SCAN+rVV10", "program": "dft", "energy_above_hull_meV_per_atom": 0, "magnetic_order": "none"}, "notes_on_the_results": {"notes": ["On their own k-mesh, these sums have 0.58 states per eV and atom at the Fermi level."]}, "run_times": {"this_property": ["r²SCAN+rVV10 single point with band energies, 7 runs (17 atoms, 5×5×5 k-mesh): from 7 s (bands at 18 k-points) to 46 s (bands at 320 k-points) on 16 vCPUs, summing to 3.4 min.", "BoltzTraP2, band interpolation and Boltzmann transport, 4 runs (17 atoms, 6 bands): from 4 s (35 irreducible k-points) to 5 s (18 irreducible k-points) on 4 vCPUs, summing to 17 s.", "Together these used 55 vCPU-minutes."]}}